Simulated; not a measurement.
{"formula": "EuTiO3", "space_group": "Pm-3m", "property": "relaxed structure and ground state", "method": {"name": "PBE", "program": "dft", "in_general": "The crystal is relaxed with density functional theory in a plane-wave PAW code, using PBE, a GGA functional, with spin. DFT starts from a learned potential's guess (PET-MAD or PET-OMat) where that lies near the starting structure, and from the starting structure too where the guess goes far. A few collinear magnetic orders are tried wherever a moment survives, and the relaxation keeps the starting symmetry unless such an order lowers it. All this is at 0 K, for perfectly ordered crystals, without zero-point energy, spin–orbit coupling, a Hubbard U or long-range dispersion forces.", "caveats": ["The ground state's runs didn't search the filling of the open d or f shell, so a state of lower energy, perhaps with a gap, may have been missed."]}, "caution": "Some of these results are doubtful; see the notes after them.", "structure": {"cell": {"a": 3.926}, "sites": [["Eu", "1a", 0, 0, 0], ["Ti", "1b", 0.5, 0.5, 0.5], ["O", "3c", 0, 0.5, 0.5]], "relaxed_in": "PBE", "starting_structure": "a measured one from the Crystallography Open Database", "before_relaxation": {"space_group": "Pm-3m", "cell": {"a": 3.905}, "sites": [["Eu", "1a", 0, 0, 0], ["Ti", "1b", 0.5, 0.5, 0.5], ["O", "3c", 0, 0.5, 0.5]]}}, "values": {"volume_Å3_per_atom": 12.1, "density_g_per_cm3": 6.8, "formation_energy_eV_per_atom": -3.135, "band_gap_eV": 0.0, "magnetic_order": "antiferromagnetic", "net_spin_moment_μB_per_formula_unit": 0.0, "largest_atomic_spin_moment_μB": 6.63}, "measured": ["Measured at an unlisted temperature: a = 3.905 Å (Brous et al., Acta Crystallographica 6, 67, 1953; COD 2310755). The relaxed volume is 1.6% larger."], "notes_on_the_results": {"notes": ["Relaxed EuTiO₃: space group Pm-3m, 5 atoms in the primitive cell, 12.10 Å³ per atom, 6.80 g/cm³", "Neighbours: Eu has 12 O at 2.78 Å [EuO₁₂ cuboctahedron]. Ti has 6 O at 1.96 Å [TiO₆ octahedron]. O has 2 Ti at 1.96 Å (180° apart) and 4 Eu at 2.78 Å. The shortest Eu–Ti distance is 3.40 Å, Eu–Eu 3.93 Å and Ti–Ti 3.93 Å.", "Formation energy: −3.135 eV per atom, from bcc Eu (space group Im-3m, antiferromagnetic in PBE), hcp Ti (space group P6_3/mmc) and O₂ molecules.", "Magnetism: antiferromagnetic, with no net moment. Spins are opposed in all of the Eu–Eu pairs at 3.93 Å and in none at 5.55 Å. The spins form alternating (111) layers, 2.3 Å apart. The pairs that O bridges at over 140° are Eu–O–Eu at 5.55 Å (180°), all parallel. The moments within atomic spheres, whose radii are about 0.4 of each atom's shortest bond and so grow with it, are Eu ±6.63 μB.", "This is the lowest state found from 16 collinear starts. On the structure relaxed from parallel spins, rougher runs with fewer k-points give the states these energies in meV per Eu, by the share of Eu–Eu pairs that are opposed: this order (all at 3.93 Å and none at 5.55 Å), −4.1; parallel, 0; 1/3 at 3.93 Å and 2/3 at 5.55 Å, +5.1; 2/3 at 3.93 Å and 2/3 at 5.55 Å, +6.2. With the full k-points, and relaxed only where that promised a gain, this state lies 5.2 meV per Eu below parallel spins. This order promised next to none, so its structure is the one to which the parallel start relaxed.", "Band gap (PBE): none, as the valence and conduction bands overlap, by at least 0.03 eV. The density of states at the Fermi level, averaged over about 0.1 eV, is 0.54 per eV per atom. But PBE puts europium's filled 4f states too high, which often closes a gap. The electrons here nearly fill whole bands, so the real crystal may well be a semiconductor."], "on_the_method": {"caveats": ["The density of states at the Fermi level, averaged over about 0.1 eV, is 0.54 per eV per atom. But PBE puts europium's filled 4f states too high, which often closes a gap."]}}, "run_times": {"this_calculation": ["PBE single point, 26 runs (spin-polarised): from 3 s (5 atoms, 128 k-points) to 14 s (20 atoms, 108 k-points, light settings) on 4 vCPUs, summing to 3.1 min.", "PBE relaxation (5 atoms, 686 k-points, spin-polarised, 6 steps): 7 s on 4 vCPUs (Intel Xeon).", "PBE single point with band energies (10 atoms, 9×9×9 k-mesh, bands at 72 k-points, spin-polarised): 16 s on 4 vCPUs (Intel Xeon).", "Together these used 14 vCPU-minutes."]}}